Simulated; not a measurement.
{"formula": "Ba4PdZn3", "space_group": "Pmm2", "property": "relaxed structure and formation energy", "method": {"name": "r²SCAN", "program": "dft", "known_error": "On alloys and other crystals with few anions or none in our tests, it missed measured formation enthalpies by 0.05 eV per atom and volumes by 1.5% on average. Its competing phases and elements may have used one too. Put on one zero, their energies agreed within 0.13 meV per atom in nine of ten, but about one magnetic run in fifty ended in another state."}, "notes": ["The hull is built from a list of measured and predicted phases of these elements, in the same method. Most of those were relaxed by a learned potential and then loosely by DFT, which in a few left the potential's cell as it was.", "In our tests the cohesive energies of 22 transition metals missed by 0.4 eV per atom on average, and a compound carries its elements' errors in proportion.", "The states at the Fermi level are averaged over about 0.1 eV.", "A label such as Ba1 counts that element's sites, in the structure's order.", "Our list of phases has no other structure of this formula, so none was compared."], "structure": {"cell": {"a": 4.73, "b": 4.766, "c": 12.274}, "sites": [["Ba", "1a", 0, 0, 0], ["Ba", "1b", 0, 0.5, 0.4799], ["Ba", "1c", 0.5, 0, 0.7081], ["Ba", "1d", 0.5, 0.5, 0.2087], ["Pd", "1a", 0, 0, 0.301], ["Zn", "1b", 0, 0.5, 0.8024], ["Zn", "1c", 0.5, 0, 0.3977], ["Zn", "1d", 0.5, 0.5, 0.9056]], "relaxed_in": "r²SCAN", "before_relaxation": {"source": "a calculated one from the Alexandria database", "space_group": "Pmm2", "cell": {"a": 4.723, "b": 4.759, "c": 12.597}, "sites": [["Ba", "1a", 0, 0, 0], ["Ba", "1b", 0, 0.5, 0.483], ["Ba", "1c", 0.5, 0, 0.7089], ["Ba", "1d", 0.5, 0.5, 0.2123], ["Pd", "1a", 0, 0, 0.301], ["Zn", "1b", 0, 0.5, 0.7998], ["Zn", "1c", 0.5, 0, 0.4028], ["Zn", "1d", 0.5, 0.5, 0.9092]]}}, "values": {"formation_energy_eV_per_atom": -0.29, "energy_above_hull_meV_per_atom": 33, "cohesive_energy_eV_per_atom": 2.37, "band_gap_eV": 0.0, "states_at_fermi_level_per_eV_per_atom": 0.84, "unenhanced_sommerfeld_coefficient_mJ_per_K2_per_mol_of_atoms": 1.97, "density_g_per_cm3": 5.11, "volume_Å3_per_atom": 34.58, "magnetic_order": "none", "dimensions_of_bonding": 3, "is_polar": true, "nearest_neighbours_Å": {"Pd–Zn": 2.65, "Zn–Zn": 2.68, "Ba–Pd": 3.24, "Ba–Zn": 3.33}, "neighbours": {"Ba1": "6 Zn (2 at 3.40 and 4 at 3.55 Å), 1 Pd at 3.69 Å and 6 Ba (4 at 4.22 and 2 at 4.29 Å)", "Ba2": "2 Pd at 3.24 Å, 5 Zn (4 at 3.51 and 1 at 3.96 Å) and 6 Ba (2 at 4.08 and 4 at 4.37 Å)", "Ba3": "7 Zn (2 at 3.40, 4 at 3.55 and 1 at 3.81 Å) and 6 Ba (2 at 4.29 and 4 at 4.37 Å)", "Ba4": "3 Zn (2 at 3.33 and 1 at 3.72 Å), 4 Pd at 3.54 Å and 6 Ba (2 at 4.08 and 4 at 4.22 Å)", "Pd": "2 Zn at 2.65 Å (127° apart) and 7 Ba (2 at 3.24, 4 at 3.54 and 1 at 3.69 Å)", "Zn1 and Zn3": "2 Zn at 2.68 Å (124° apart) and 7 Ba at 3.40 to 3.96 Å", "Zn2": "2 Pd at 2.65 Å (127° apart) and 7 Ba (2 at 3.33, 4 at 3.51 and 1 at 3.81 Å)"}, "lowest_mixture_of_other_formulas": [{"formula": "Ba2PdZn", "space_group": "R3m", "share_of_atoms": 0.5, "formation_energy_eV_per_atom": -0.456, "structure_is_from": "OQMD"}, {"formula": "Ba2Zn3", "space_group": "Immm", "share_of_atoms": 0.312, "formation_energy_eV_per_atom": -0.215, "structure_is_from": "Alexandria"}, {"formula": "Ba2Zn", "space_group": "I4/mmm", "share_of_atoms": 0.188, "formation_energy_eV_per_atom": -0.149, "structure_is_from": "the Materials Project"}], "energy_above_that_mixture_meV_per_atom": 33}, "notes_on_the_results": {"notes": ["DFT reaches this structure both by itself and after a learned potential has taken the relaxation's first steps. No distortion of lower symmetry was looked for, except any that an order of spins or orbitals brings, so the crystal may be unstable against one.", "The formation energy is relative to bcc Ba, fcc Pd (ferromagnetic in r²SCAN, unlike the real metal; the moments lower it by about 10 meV per atom) and hcp Zn.", "No lower state came from starting with parallel spins. The relaxation ended with a net 0.20 μB in its cell of 8 atoms, which counts as only a trace, so the final run had no spin."]}, "run_times": {"relaxation_and_ground_state": ["The learned potential PET-MAD, first guess at the structure, which DFT may not use (8 atoms): 13 s on 4 vCPUs (AMD EPYC).", "r²SCAN single point, 6 runs (8 atoms): from 16 s (120 k-points, light settings) to 63 s (32 k-points, spin-polarised) on 4 vCPUs (AMD EPYC), summing to 4.2 min.", "r²SCAN relaxation, 2 runs (8 atoms, 128 k-points, spin-polarised): 35 s (2 steps) and 1.9 min (7 steps) on 16 vCPUs.", "r²SCAN relaxation (8 atoms, 60 k-points, 5 steps): 26 s on 4 vCPUs (AMD EPYC).", "r²SCAN single point with band energies (8 atoms, 168 k-points, bands at 177 k-points): 24 s on 16 vCPUs (AMD EPYC).", "Together these used 65 vCPU-minutes."]}}